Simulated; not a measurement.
{"fragment": "AlO", "formula": "AlO", "face": "RuAl(110)", "about": "Part of a network of reactions for the thermal atomic layer deposition of RuAl on itself. The slab was cut from the crystal at rev-vdW-DF2's lattice (a = 2.993 Å), and is 6.3 Å thick, with its lowest 50% of atoms held and Al and Ru outermost. In rev-vdW-DF2 its surface energy is 42% above that of the lowest face that was tried, (100), at chemical potentials midway between those of the film's equilibria with its two neighbouring solids. In rev-vdW-DF2's tests of this slab with Cl, CO and an adatom, a finer k-mesh than the energies' moved an energy of adsorption by up to 0.007 eV (0.4%), a wider cell (where the site was the same) by 0.01 eV (0.6%), and more held layers by 0.05 eV (2.7%), where the percentages are of those energies' mean size. The clean slab has no moment in rev-vdW-DF2, but r²SCAN+rVV10 has a magnetic state that is 1 meV an atom lower, which isn't used.", "method": "Plane-wave PAW DFT. rev-vdW-DF2 made the structures and vibrations, from starts that learned potentials proposed, and r²SCAN+rVV10, optB88-vdW and RPBE are single points on those structures. optB88-vdW is close kin to rev-vdW-DF2, so their agreement shows little, and RPBE has no dispersion, so it binds large fragments too weakly. A star marks what is adsorbed. Each fragment is alone in its cell on a clean face, where a film that grows is crowded and rough. Energies are electronic, with no zero-point energy unless they say so. The slab is Al32Ru32, with its lowest 32 atoms held, in a cell of 1.01 nm² by 22.5 Å, with a dipole correction. Its k-mesh is 2×2 shifted for structures and 3×3 for energies, which are extrapolated from a Gaussian smearing of 0.2 eV. Each energy had a search for lower electronic states. rev-vdW-DF2's also tested for a magnet, and the other methods have spin only where it found one. Free molecules and solids were relaxed in rev-vdW-DF2 too, in cells and meshes of their own, and each method has one cutoff for them and the slab. Atoms count as bonded within 1.22 times the sum of their covalent radii plus 0.1 Å, and hollows of different stacking aren't told apart. Wavenumbers are with the slab held still, so by the reduced mass the stretch of a bond to one of its atoms is too low, by up to about half where that atom is much the lighter.", "search": "The learned potential PET-MAD relaxed 40 starts, which were made by docking it at random sites. It then tried 16 changes to the lowest. Another learned potential relaxed 48 more starts. DFT relaxed 4 of the proposed structures.", "known_errors": ["Against 9 binding energies of H, O and small molecules on Ru, Rh and Ir, derived from measurements, the mean absolute error was 0.33 eV (29% of the mean size) in rev-vdW-DF2, 0.49 (43%) in r²SCAN+rVV10, 0.33 (29%) in optB88-vdW and 0.29 (25%) in RPBE. In rev-vdW-DF2, all of them were too strong. RPBE's error is mostly that of NH₃ and two alkanes, which it binds too weakly or not at all. In rev-vdW-DF2, 7 differences between them of over 0.2 eV (0.61 on average) were 25% off, and 100% had the right sign. So rev-vdW-DF2 missed our pass mark (0.2 eV and 25%, with differences under 50% off and 85% right in sign). Trends between faces are barely tested. No measured case had a halogen, a precursor or a large ligand, or was on Mo or a compound.", "In all 26 whole reactions that were checked against tabulated enthalpies (of metal halides, carbonyls and RuO₄), all four methods put the way from the gaseous precursor to the film too far uphill, by a mean 1.6 to 1.9 eV a molecule (47% to 57% of the mean size). Their spread doesn't show this error, and how it's shared among the steps is unknown.", "A random 75 early fragments were searched again, about three times as hard and from another seed. In rev-vdW-DF2 that found a state over 0.1 eV lower (3% of a mean formation energy) in 6 of them, by at most 0.8 eV. The larger ones among them had had about 50 to 65 starts on PET-MAD, where later ones have 112."], "formation_energy_eV": {"reaction": "Al(solid) + H2O(g) → AlO* + H2(g)", "rev-vdW-DF2": -1.57, "r²SCAN+rVV10": -1.47, "optB88-vdW": -1.76, "RPBE": -0.85, "range": "0.91 eV, 64% of their mean size (0.29 eV without RPBE)", "signs": "agree"}, "in_rev-vdW-DF2": {"bonded": "Al to 2 Al and 2 Ru; O to 2 Al and 1 Ru", "bonds_to_the_slab_Å": {"Al1–Ru(s)": [2.47, 2.5], "Al1–Al(s)": [2.69, 3.16], "O2–Al(s)": [1.95, 1.96], "O2–Ru(s)": [2.34]}, "own_bonds_Å": {"Al1–O2": 1.89}, "bader_charge_e": -0.38, "bader_charges_e": {"Al1": 1.24, "O2": -1.62}, "work_function_eV": {"clean": 4.91, "with_it": 4.69}, "d_band_centre_of_the_bonded_atoms_when_clean_eV": -0.83, "largest_move_of_a_slab_atom_Å": 0.27, "wavenumbers_cm-1": "161 187 253 277 355 459", "poses_and_their_eV_above_it_on_the_structures_mesh": [["Al to 2 Al and 2 Ru; O to 2 Al and 1 Ru", 0.0], ["Al to 1 Al and 2 Ru; O to 1 Al and 2 Ru", 0.36], ["Al to 2 Al and 1 Ru; O to 1 Al and 1 Ru", 0.39]], "structure_Å": "Al1 0.00 0.00 1.90; O2 0.45 -1.75 1.35; Al(s) -1.97 1.57 0.00; Al(s) 1.59 -0.99 -0.03; Ru(s) 0.66 1.48 0.04; Ru(s) -1.18 -0.90 -0.11; Al(s) -0.09 -3.25 0.21"}, "run_times": ["a search for a fragment's poses with the learned potential PET-MAD (66 atoms): 81 s on 16 vCPUs (AMD EPYC).", "relaxations with a learned potential, and not DFT (66 atoms): 7 s on one shared H100.", "rev-vdW-DF2 relaxation of a slab, 5 runs (64 to 66 atoms): 22 to 72 s each on 16 vCPUs (AMD EPYC, Intel Xeon).", "rev-vdW-DF2 single point on a slab, with a search for lower electronic states, 3 runs (64 to 66 atoms): 40 to 566 s each on 16 vCPUs (AMD EPYC, Intel Xeon).", "r²SCAN+rVV10 single point on a slab, with a search for lower electronic states, 2 runs (64 to 66 atoms): 60 to 124 s each on 16 vCPUs (AMD EPYC, Intel Xeon).", "optB88-vdW single point on a slab, with a search for lower electronic states, 2 runs (64 to 66 atoms): 29 to 61 s each on 16 vCPUs (AMD EPYC, Intel Xeon).", "RPBE single point on a slab, with a search for lower electronic states, 2 runs (64 to 66 atoms): 22 s each on 16 vCPUs (AMD EPYC, Intel Xeon).", "rev-vdW-DF2 force constants of an adsorbate by finite differences in the DFT code (66 atoms): 133 s on 16 vCPUs (AMD EPYC)."]}